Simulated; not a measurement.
{"formula": "Cs2NiFe(CN)6", "space_group": "Fm-3m", "property": "lattice thermal conductivity", "of": {"temperature_K": 300}, "method": {"name": "the phonons' Boltzmann equation with three-phonon, four-phonon and isotope scattering but none by spins, and wave-like tunnelling between branches, on forces from r²SCAN", "program": "The DFT code, and phono3py 4.13, with our own scripts for the force constants, the four-phonon rates and the isotopes' scattering", "known_error": "In our test of r²SCAN near 300 K on 44 crystals that are bonded in three dimensions, it lay typically 13% above single crystals' measured values and 50% above polycrystals', and one in ten was off by a factor of 2. None of those was a metal or a magnet, or held hydrogen. Our first tests had four-phonon rates from the quartic constants alone. With this record's method, on r²SCAN's or r²SCAN+rVV10's forces from the DFT code, 68 crystals' conductivities near 300 K lay a median of 12% above their measured values, and missed them by a factor of 1.3 on average. Most of those have no molecular ion."}, "notes": ["The crystal is taken as perfectly ordered, and any mixing of its elements on one kind of site, as in a solid solution, would usually lower the conductivity, and greatly if their masses differ widely.", "The conductivity is a mean over directions, for the perfect lattice as it is at 0 K, whether or not that survives to this temperature.", "The force constants were fitted to the forces in 40 randomly displaced supercells, with Born charges found by perturbation theory with PBEsol+U, on the crystal as relaxed in that, with a U of 3.5 eV on Fe and 6.2 eV on Ni.", "The forces are those of the ferromagnetic state that was calculated, at 0 K. Heat that the spins carry is left out, and so is their scattering of phonons. That scattering would lower the lattice's part, above all where the spins are disordered. In our test at 300 K, MnF₂, MnO and MnTe, and NiO and Fe₂O₃ with a U, came out at 0.7 to 1.4 times their measured conductivities, but Cr₂O₃ at 3.4 times.", "The strongest bonds set the cubic forces' share, which says little of a loosely held atom.", "The carriers' medians are weighted by the heat that each mode carries, and that of the free path needn't be the product of the other two. These medians follow whichever modes still carry the heat, so more scattering can raise them.", "Branches are counted from the lowest at each wavevector.", "The phonons' mesh has 343 wavevectors, and a listed mode's share of the heat is that of all its equivalent wavevectors together. The modes nearest Γ also stand for the longer waves that the mesh misses, so their shares, and those of the lowest frequencies, depend on the mesh. The four-phonon rates are sampled at random, so the lifetime and share of a mode that is scattered mostly that way can be far off.", "Tunnelling between branches is in the conductivity, and is left out of the shares of the heat and of the medians.", "The heat capacity and the diffusivity too are the vibrations' alone.", "Wavevectors q are in the reciprocal axes of the conventional cell.", "The remaining notes are on the crystal's structure and ground state.", "r²SCAN can choose the wrong magnetic order, or give one to a crystal that really has none."], "caution": "Some of these results are doubtful; see the notes after them.", "structure": {"cell": {"a": 10.213}, "sites": [["Cs", "8c", 0.25, 0.25, 0.25], ["Ni", "4a", 0, 0, 0], ["Fe", "4b", 0.5, 0.5, 0.5], ["C", "24e", 0.3157, 0, 0], ["N", "24e", 0.2013, 0, 0]], "relaxed_in": "r²SCAN", "starting_structure": "a calculated one from the Materials Project"}, "values": {"conductivity_W_per_m_K": 2.2, "isotopically_pure_conductivity_W_per_m_K": 2.2, "conductivity_in_100_nm_grains_W_per_m_K": 2.1, "frequency_below_which_heat_is_carried_in_100_nm_grains_cm-1": {"50%": 111, "90%": 236}, "percent_of_heat_by_the_lowest_three_branches_in_100_nm_grains": 13, "lattice_thermal_diffusivity_mm2_per_s": 1.3, "isochoric_heat_capacity_MJ_per_m3_K": 1.77, "heat_carriers": {"median_free_path_nm": 4.1, "median_speed_km_per_s": 3.1, "median_lifetime_ps": 1.2, "percent_of_heat_capacity_that_carries_half_the_heat": 6.5}, "frequency_below_which_heat_is_carried_cm-1": {"50%": 109, "90%": 232}, "percent_of_heat_by_frequency_cm-1": {"0 to 50": 17, "50 to 100": 27, "100 to 150": 25, "150 to 200": 15, "200 to 250": 8, "250 to 300": 2, "over 300": 5}, "percent_of_heat_by_branch": {"1": 7, "2": 5, "3": 3, "4": 1, "5": 0, "6": 1, "7 to 48": 83}, "modes_that_carry_the_most_heat": [{"branch": 12, "at": "q = (5/7, 3/7, 1/7)", "equivalent_wavevectors": 48, "frequency_cm-1": 133, "speed_km_per_s": 5.3, "lifetime_ps": 0.94, "percent_of_heat": 3.2}, {"branch": 10, "at": "q = (6/7, 2/7, 0)", "equivalent_wavevectors": 24, "frequency_cm-1": 102, "speed_km_per_s": 5.6, "lifetime_ps": 1.4, "percent_of_heat": 2.9}, {"branch": 3, "at": "q = (1/7, 1/7, 1/7)", "equivalent_wavevectors": 8, "frequency_cm-1": 34, "speed_km_per_s": 3.2, "lifetime_ps": 8.1, "percent_of_heat": 2.8}, {"branch": 7, "at": "q = (5/7, 3/7, 1/7)", "equivalent_wavevectors": 48, "frequency_cm-1": 75, "speed_km_per_s": 4.2, "lifetime_ps": 1.1, "percent_of_heat": 2.5}, {"branch": 2, "at": "q = (1/7, 1/7, 1/7)", "equivalent_wavevectors": 8, "frequency_cm-1": 24, "speed_km_per_s": 2.3, "lifetime_ps": 14, "percent_of_heat": 2.5}, {"branch": 1, "at": "q = (1/7, 1/7, 1/7)", "equivalent_wavevectors": 8, "frequency_cm-1": 24, "speed_km_per_s": 2.3, "lifetime_ps": 14, "percent_of_heat": 2.5}, {"branch": 12, "at": "q = (3/7, 1/7, 1/7)", "equivalent_wavevectors": 24, "frequency_cm-1": 125, "speed_km_per_s": 5.7, "lifetime_ps": 1.2, "percent_of_heat": 2.4}, {"branch": 7, "at": "q = (3/7, 3/7, 1/7)", "equivalent_wavevectors": 24, "frequency_cm-1": 69, "speed_km_per_s": 4.2, "lifetime_ps": 2.0, "percent_of_heat": 2.3}], "heat_capacity_weighted_anharmonic_linewidth_percent_of_frequency": 2.9, "cubic_forces_at_classical_thermal_displacements_percent_of_harmonic": 16, "four_phonon_percent_of_heat_carrying_phonons_scattering": 16, "tunnelling_percent_of_conductivity": 15}, "ground_state": {"method": "r²SCAN", "program": "dft", "energy_above_hull_meV_per_atom": 12, "magnetic_order": "ferromagnetic", "kind_of_order_is_decided_in_this_method": false}, "notes_on_the_results": {"notes": ["The isotopes' scattering is by Tamura's formula, with each atom's density of modes from our own sum over 20,833 wavevectors, in place of phono3py's widths.", "The four-phonon rates are our own sum of the golden rule. Beside the quartic constants, their amplitude has the cubic ones in second order, which cancel much of the quartic term where stiff bonds swing.", "Resonances, which the three-phonon rates already count, are subtracted from the four-phonon ones, and a rate that then falls below zero is set to zero.", "The conductivity may not be converged, since the mesh of phonons has only 343 wavevectors.", "The conductivity would be 17% higher without four-phonon scattering, and 1% lower in the relaxation-time approximation.", "Our own correction for the longest sound waves, which phono3py's mesh samples poorly, gives 4% of the conductivity.", "The grains' walls are taken to scatter every phonon. The conductivity in grains includes 0.34 W/(m K) of tunnelling, which was calculated again with the walls' scattering added to the modes' widths.", "Tunnelling isn't calculated again for the mean values without four-phonon scattering and with one isotope of each element, but is held at 0.34 W/(m K).", "By the fitted force constants, the lowest optical mode at Γ is 45 cm⁻¹, with 100% of its kinetic energy on Cs; and the lowest mode of the waves that double the cell, at X, is 38 cm⁻¹, moving the atoms mostly across the wavevector, with 99% of its kinetic energy on Cs. Under 40 cm⁻¹ the fit can be off by tens of cm⁻¹, and can hide a weak instability. A mode can be low because its atoms are heavy, so these shares needn't show which atom is held most loosely.", "A separate calculation of its harmonic spectrum, by frozen waves, found no imaginary mode at its own wavevectors.", "The remaining notes are on the crystal's structure and ground state.", "The magnetic order is undecided, since the lowest states are too close to rank with confidence. The spins lie 7.2 Å or more apart and hardly couple, so they would be paramagnetic at all but the lowest temperatures.", "The gap depends on the order: in r²SCAN and on the same k-points, another state, with opposed spins and no net moment, has a gap that is 0.09 eV wider.", "Without a U, the gap in r²SCAN of a compound with moments on an open d shell can be several times too narrow."]}, "run_times": {"this_property": ["Drawing of randomly displaced supercells: 1 s on 4 vCPUs (AMD EPYC).", "r²SCAN single point, 44 runs (spin-polarised): from 8 s (48 atoms, 4 k-points) to 35 s (80 atoms, 9 k-points) on 16 vCPUs, summing to 11 min.", "PBEsol+U single point, 2 runs (16 atoms, spin-polarised): 9 s (5×5×5 k-mesh) and 10 s (4×4×4 k-mesh) on 4 vCPUs (AMD EPYC).", "PBEsol+U relaxation (16 atoms, 4×4×4 k-mesh, spin-polarised, 5 steps): 17 s on 4 vCPUs (AMD EPYC).", "PBEsol+U single point with band energies, 2 runs (16 atoms, 5×5×5 k-mesh, spin-polarised): 12 s (bands at 3 k-points) and 17 s (bands at 22 k-points) on 4 vCPUs (AMD EPYC).", "PBEsol+U DFPT permittivity and Born charges with their ground state (16 atoms, 4×4×4 k-mesh, further k-points of its own for the field's response, spin-polarised): 21 s on 16 vCPUs (AMD EPYC).", "phono3py and our own script, phonon Boltzmann transport with three-phonon scattering and randomly sampled four-phonon processes, after a fit of force constants to given forces (16 atoms, 343 three-phonon q-points): 25 min on 16 vCPUs (AMD EPYC).", "Together these used 9.8 vCPU-hours."]}}